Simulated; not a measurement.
{"formula": "C8H10K2N2Zn", "space_group": "C2/c", "property": "lattice thermal conductivity", "of": {"temperature_K": 300}, "method": {"name": "the phonons' Boltzmann equation with three-phonon, four-phonon and isotope scattering, and wave-like tunnelling between branches, on forces from r²SCAN+rVV10", "program": "The DFT code, phono3py 4.13 and FourPhonon 1.3, with our own scripts for the force constants", "known_error": "In our tests near 300 K, some in PBEsol, crystals that were too anharmonic for this method or had imaginary modes came out at 0.3 to 4 times the measured value."}, "notes": ["An element's sites are numbered in the order in which the structure lists them.", "Wavevectors q are in the reciprocal axes of the conventional cell.", "The remaining notes are on the crystal's structure and ground state.", "The gap in r²SCAN+rVV10 is typically 20 to 30% too narrow, by our tests."], "caution": "Some of these results are doubtful; see the notes after them.", "values": {"conductivity_W_per_m_K": null}, "structure": {"cell": {"a": 14.693, "b": 12.473, "c": 7.048, "beta": 111.52}, "sites": [["K", "4c", 0.25, 0.25, 0], ["K", "4e", 0, 0.1121, 0.25], ["Zn", "4e", 0, 0.8196, 0.25], ["C", "8f", 0.0752, 0.2656, 0.6118], ["C", "8f", 0.0994, 0.0889, 0.96], ["C", "8f", 0.1259, 0.3039, 0.5241], ["C", "8f", 0.1607, 0.0329, 0.0853], ["N", "8f", 0.119, 0.4199, 0.0441], ["H", "8f", 0.059, 0.3873, 0.0616], ["H", "8f", 0.1028, 0.4174, 0.8907], ["H", "8f", 0.1189, 0.499, 0.0789], ["H", "8f", 0.1692, 0.3364, 0.4446], ["H", "8f", 0.2126, 0.0172, 0.6964]], "relaxed_in": "r²SCAN+rVV10", "starting_structure": "a measured one from the Crystallography Open Database"}, "ground_state": {"method": "r²SCAN+rVV10", "program": "dft", "energy_above_hull_meV_per_atom": 384, "magnetic_order": "none"}, "notes_on_the_results": {"notes": ["The conductivity isn't settled, since at 300 K the calculated widths of its phonons are on average 97.6% of their frequencies, counting none as over 100%, and we trust this perturbation theory only up to 8%. Without four-phonon scattering, whose calculated rates are unsure once they are so high, the mean width would be 9.6%. The fitted force constants give no imaginary phonon.", "The solution itself came to 3.45 W/(m K), as a mean over directions. That and the figures below may be far off, and count as no values. In our tests, crystals that were too anharmonic mostly came out at 0.4 to 0.9 times their measured conductivities, but CuI at 4 times. The force constants were fitted to the forces in 70 randomly displaced supercells, with Born charges found by perturbation theory with r²SCAN.", "By direction, the solution came to 3.52 W/(m K) along a, 2.81 along b and 4.73 along c, and its principal values are 2.58, 2.81 and 4.95. The lowest lies 18° from the normal to b and c.", "The heat capacity is 1.87 MJ/(m³ K). In displacements as large as classical thermal motion's, the cubic forces are 21% of the harmonic ones. The strongest bonds set that figure, which says little of a loosely held atom. Over all the modes, most of which carry little heat, the phonons' widths are on average 97.6% of their frequencies, and would be 9.6% without four-phonon scattering. Four-phonon collisions make 98% of the scattering of those that carry the heat.", "Half of the heat is carried by phonons below 28 cm⁻¹, and nine tenths below 53, in a spectrum that reaches 3530 and whose widest gap runs from 2012 to 3358. Half is carried by free paths of over 0.09 nm, in modes that hold 0.22% of the heat capacity. Half is carried by phonons that are faster than 1.8 km/s, and half by those that live longer than 0.06 ps. These medians follow whichever modes still carry the heat, so more scattering can raise them.", "By frequency, in steps of 20 cm⁻¹ from zero, the shares of the heat are 22, 64, 5, 1, 1, 1, 0 and 0%, with 5% above 160. By branch, counted from the lowest at each wavevector, the first 6 carry 26, 36, 25, 1, 1 and 2%, and the other 132 together 9%.", "These are the 8 modes with the largest shares of the heat on this mesh of 90 wavevectors, each with its number of equivalent wavevectors, its frequency, speed and lifetime, and their joint share: branch 3 at q = (1/3, 0, 0), ×2, 29 cm⁻¹, 3.5 km/s, 0.07 ps, 13.8%; branch 2 at q = (1/3, 0, 0), ×2, 16 cm⁻¹, 1.9 km/s, 0.23 ps, 12.7%; branch 1 at q = (0, 1/3, 1/5), ×4, 21 cm⁻¹, 1.4 km/s, 0.12 ps, 8.0%; branch 1 at q = (1/3, 1/3, −1/5), ×4, 23 cm⁻¹, 2.0 km/s, 0.06 ps, 7.5%; branch 2 at q = (0, 1/3, 0), ×2, 18 cm⁻¹, 1.8 km/s, 0.07 ps, 4.6%; branch 3 at q = (0, 1/3, 0), ×2, 30 cm⁻¹, 2.9 km/s, 0.03 ps, 4.4%; branch 2 at q = (2/3, 0, −1/5), ×2, 32 cm⁻¹, 2.1 km/s, 0.06 ps, 3.9%; branch 3 at q = (0, 0, 1/5), ×2, 33 cm⁻¹, 2.9 km/s, 0.02 ps, 3.9%. The modes nearest Γ also stand for the longer waves that the mesh misses, so their shares, and those of the lowest frequencies, depend on the mesh. The four-phonon rates are sampled at random, so the lifetime and share of a mode that is scattered mostly that way can be far off.", "It would be 7% higher without four-phonon scattering, the same with one isotope of each element, and the same by relaxation times. Tunnelling between modes gives 100% of it, or 3.4 W/(m K), which is left out of the shares of the heat above. In grains of 100 nm, whose walls scatter every phonon, it is 3.45 W/(m K), or 100% as much. That includes 3.4 W/(m K) of tunnelling, which was calculated again with the walls' scattering added to the modes' widths. Of the heat in those grains, tunnelling aside, half is carried below 28 cm⁻¹ and nine tenths below 53, and the lowest three branches carry 87%. With tunnelling, the conductivity within such a grain is 3.52 W/(m K) along a, 2.81 along b and 4.73 along c. Tunnelling isn't calculated again for the mean values without four-phonon scattering and with one isotope of each element, but is held at 3.4 W/(m K).", "By the fitted force constants, the lowest optical mode at Γ is 47 cm⁻¹, with 51% of its kinetic energy on K (50% on K1), 25% on N and 11% on Zn; and the lowest mode of the waves that double the cell, at q = (1/2, 1/2, 1/2), is 24 cm⁻¹, with 37% of its kinetic energy on C (10% on C1 and 10% on C3), 27% on Zn and 25% on K (14% on K2 and 12% on K1). Under 40 cm⁻¹ the fit can be off by tens of cm⁻¹, and can hide a weak instability. A mode can be low because its atoms are heavy, so these shares needn't show which atom is held most loosely.", "At 300 K its phonons are strongly damped. Heat then also shifts their frequencies, which is left out, and can change the value by a third or more. The widths and the four-phonon share may be too high, and the conductivity too low, since the crystal has stiff bonds, with phonons up to 3530 cm⁻¹, and where such bonds swing, as in a molecular ion, this method can overstate four-phonon scattering. Hydrogen's zero-point motion is large, and its effect on the force constants is left out. In our test, r²SCAN gave LiH 1.5 times its measured conductivity, and NaH 3 times a pressed pellet's.", "In its harmonic spectrum, by frozen waves, a mode at Γ or on the zone's boundary is too soft, beside the calculation's noise, to be sure of its frequency or that it's real.", "The remaining notes are on the crystal's structure and ground state.", "Its volume ends 7% smaller than in the measured structure from which it began."]}, "run_times": {"this_property": ["Drawing of randomly displaced supercells: 9 s on 4 vCPUs (AMD EPYC).", "r²SCAN+rVV10 single point, 74 runs: from 6 s (138 atoms, 2 k-points) to 31 s (230 atoms, 4 k-points) on 16 vCPUs, summing to 19 min.", "r²SCAN DFPT permittivity and Born charges with their ground state (46 atoms, 18 k-points, further k-points of its own for the field's response): 19 s on 16 vCPUs (AMD EPYC).", "phono3py and FourPhonon, phonon Boltzmann transport with three-phonon scattering and randomly sampled four-phonon processes, after a fit of force constants to given forces (46 atoms, 90 three-phonon q-points): 22 min on 16 vCPUs (Intel Xeon).", "Together these used 11 vCPU-hours."]}}